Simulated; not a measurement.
{"film": "hydrogenated amorphous silicon nitride (SiN:H) with 20% H", "gas": "N₂", "method": "Plane-wave PAW DFT in VASP 6.6.1, at Γ, in fixed periodic cells with one neutral molecule or atom of the gas. The learned potential PET-MAD-S 1.6, with D3, proposed the sites and paths, and chose the optimiser's steps. Any structure here was then relaxed on r²SCAN+rVV10's own forces, with a cutoff of 400 eV and VASP's standard PAW datasets for most non-metals. Those settings also gave the vibrations, and leave multiple bonds such as N₂'s about 1% too long. Energies are single points at those structures, with more accurate datasets and a cutoff of 600 eV, in r²SCAN+rVV10, rev-vdW-DF2, PBE0-D3(BJ) and r²SCAN. The last lacks long-range dispersion, and any of them may prefer another site or path than the first's. Spin is assumed to be absent. Energies have no zero-point or thermal term, unless they say so.", "cells": "The film is modelled by 5 periodic cells, with no surface, which were chosen from 12 for a low energy and a wide gap. Each was built from chosen groups, with no dangling bond, by Wooten, Winer and Weaire's bond switching on our own rough springs, at a chosen 2.5 g/cm³, so its chemistry is assumed, and a deposited film has more defects. The learned potential PET-MAD-S 1.6 then relaxed each, with or without a brief anneal, and kept whichever of 40 or more local disturbances lowered it, and r²SCAN+rVV10 relaxed it to zero stress. Relaxing them left one twofold N, in the fourth. This case tried 5 of them, with their atoms relaxed again in VASP.", "check_against_measurements": "This case has no verdict of its own. r²SCAN+rVV10's medians, with zero-point energy, were compared with measurements by marks that were set beforehand. For He, Ne, H₂, O₂, Ar and N₂ in plain, melt-quenched amorphous SiO₂ they're 0.07 eV from silica glass's heats of solution on average, and five bind too strongly. That passes the mark of 0.1 eV, but is 64% of their mean size, so it shows little more than that they're small. SiO₂ of ordinary density that was built by bond switching does the same.", "known_errors": "These are in r²SCAN+rVV10, with percentages of the values' mean size. A case's cells scatter by 0.12 eV (33%) on average, as a standard deviation, so a median of five is itself rough. In cells of 22 films, nearly all of light elements, eight k-points, relaxing at the final settings, or single points in a second code (our DFT code) each moved the value by at most 0.006 eV (under 2%) on average, as did eight copies of the cell with one molecule, in the learned potential. A harder search from another seed found a site more than 0.05 eV lower in 1 of 30 cells, by 0.38 eV (57% of that one).", "film_alone": {"atoms_in_a_cell": {"Si": 44, "N": 62, "H": 26}, "density_g_per_cm3": 2.52, "median_gap_at_Γ_eV": {"r²SCAN+rVV10": 4.0, "rev-vdW-DF2": 3.49, "PBE0-D3(BJ)": 5.73, "r²SCAN": 4.16}}, "definitions": "A cell's energy of solution is that of moving one molecule or atom from the vacuum to the lowest site found in that cell, and is negative where it binds. The gas has to stay whole, with no new covalent bond, though it may bind to a metal's ion, and H₂O, NH₃, HF and H₂ to any cation. The potential relaxed it from dozens of starts in each cell, and r²SCAN+rVV10 from the lowest few of those. A real film also has rare sites that cells so small lack, which could hold the first of a gas more tightly. The gas's vibrations are harmonic, with the film held. One whose force constant is negative or under 0.05 eV/Å² is listed as soft, and is raised to that wherever it's used. The film's strain energy is that of its atoms as they stand, with the gas taken away, minus the relaxed film's. Two of the film's atoms count as bonded up to 0.33 Å beyond their covalent radii's sum, but not a metal to a metal, Si or Ge, nor two cations that only share an edge. A bond is listed as broken or made only if their distance also changes by more than 0.5 Å.", "cells_with_a_value": 5, "doubts": ["Some of these results are doubtful; see the notes after them."], "free_gas_in_r²SCAN+rVV10": {"bonds_Å": [1.111], "wavenumbers_per_cm": [2500]}, "median_energy_of_solution_eV": {"r²SCAN+rVV10": 0.1, "rev-vdW-DF2": 0.19, "PBE0-D3(BJ)": 0.08, "r²SCAN": 0.4}, "methods_with_dispersion_agree": {"on_the_sign": true, "spread_eV": 0.11, "as_a_percent_of_r²SCAN+rVV10's": 110}, "r²SCAN+rVV10's_median_with_the_gas's_zero-point_energy_eV": 0.15, "by_cell": {"cell 1": {"energy_above_the_free_gas_eV": {"r²SCAN+rVV10": 0.1, "rev-vdW-DF2": 0.19, "PBE0-D3(BJ)": 0.08, "r²SCAN": 0.4}, "r²SCAN+rVV10": {"zero-point_energy_above_the_free_gas's_eV": 0.05, "gas's_wavenumbers_per_cm": [80, 140, 150, 200, 210, 2470], "gas's_bonds_Å": [1.113], "nearest_contacts_Å": "N···H 2.23, N···H 2.43, N···H 2.47, N···H 2.51, N···H 2.59, N···H 2.66", "gas's_Bader_charge": -0.05, "from_its_centre_to_the_untouched_film's_nearest_atom_Å": 2.23, "film's_largest_move_Å": "H 0.27", "film's_strain_energy_eV": 0.09, "film's_bonds_changed": "none", "gas's_atoms_from_its_centre_Å": "N -0.20 0.09 0.51; N 0.20 -0.09 -0.51", "film's_atoms_within_4_Å_of_that_centre": "H -0.24 2.47 -0.13; H 2.04 0.44 1.39; H -2.04 -1.61 0.47; H -0.32 -2.56 0.72; H 0.84 0.34 -2.60; N 0.59 -2.71 0.29; H -2.75 0.44 0.79; N -1.20 2.76 0.05; N -1.82 1.17 -2.17; Si -2.47 2.07 -0.84; H -1.15 1.25 2.90; Si 3.09 -0.57 1.28; H 2.75 1.43 -1.52; N -3.33 0.96 0.13; H 2.85 2.09 0.21; N 3.40 -0.97 -0.39; N 0.90 1.10 -3.28; Si 0.66 -3.43 -1.25; Si -0.60 1.93 -3.16; N -0.74 -2.97 -2.24; N -1.95 1.87 2.73; H 0.99 -1.72 3.36; N 2.58 -2.00 2.20; Si -1.60 3.20 1.65; Si 1.90 -3.24 1.24; Si 3.66 0.28 -1.58"}}, "cell 2": {"energy_above_the_free_gas_eV": {"r²SCAN+rVV10": 0.3, "rev-vdW-DF2": 0.41, "PBE0-D3(BJ)": 0.28, "r²SCAN": 0.6}, "r²SCAN+rVV10": {"zero-point_energy_above_the_free_gas's_eV": 0.05, "gas's_wavenumbers_per_cm": [80, 140, 160, 250, 270, 2450], "gas's_bonds_Å": [1.114], "nearest_contacts_Å": "N···H 1.99, N···H 2.40, N···H 2.42, N···H 2.47, N···H 2.47, N···H 2.60", "gas's_Bader_charge": -0.07, "from_its_centre_to_the_untouched_film's_nearest_atom_Å": 2.1, "film's_largest_move_Å": "H 0.54", "film's_strain_energy_eV": 0.14, "film's_bonds_changed": "none", "gas's_atoms_from_its_centre_Å": "N 0.07 0.42 0.36; N -0.07 -0.42 -0.36", "film's_atoms_within_4_Å_of_that_centre": "H -0.60 2.23 -0.11; H 0.21 -2.01 1.51; H 2.23 -0.99 0.70; H 1.69 0.09 -1.92; H -1.57 0.41 2.12; H -1.89 -1.97 0.30; N 2.32 -0.63 1.65; N -2.16 0.99 -1.80; N 1.25 -0.25 -2.78; N -0.59 2.93 -0.84; Si 1.14 -1.50 2.53; N -2.10 -0.42 2.35; H 0.61 -3.10 -0.90; Si -2.93 -1.27 1.08; H 2.19 2.50 -0.70; H -2.42 0.34 -2.54; N -2.85 1.89 0.84; H 0.66 2.41 2.57; Si -3.38 1.18 -0.61; Si -1.44 2.46 -2.25; Si 0.84 -1.99 -2.94; H -0.65 -2.01 -3.08; N 0.25 -0.60 3.74; N 1.20 -3.26 -1.73; H -3.25 1.41 1.64; N -3.89 -0.43 -0.22"}}, "cell 3": {"energy_above_the_free_gas_eV": {"r²SCAN+rVV10": 0.43, "rev-vdW-DF2": 0.54, "PBE0-D3(BJ)": 0.37, "r²SCAN": 0.72}, "r²SCAN+rVV10": {"zero-point_energy_above_the_free_gas's_eV": 0.05, "gas's_wavenumbers_per_cm": [100, 120, 180, 190, 230, 2470], "gas's_bonds_Å": [1.113], "nearest_contacts_Å": "N···H 2.11, N···H 2.18, N···H 2.22, N···H 2.23, N···H 2.44, N···H 2.49", "gas's_Bader_charge": -0.06, "from_its_centre_to_the_untouched_film's_nearest_atom_Å": 2.13, "film's_largest_move_Å": "H 0.27", "film's_strain_energy_eV": 0.14, "film's_bonds_changed": "none", "gas's_atoms_from_its_centre_Å": "N 0.14 0.17 0.51; N -0.14 -0.17 -0.51", "film's_atoms_within_4_Å_of_that_centre": "H 1.17 -1.81 -0.66; H 0.84 1.21 -1.89; H -1.54 0.13 1.98; H -1.33 2.14 0.12; H -2.46 0.10 -1.20; H 0.08 1.03 2.56; N 1.17 2.11 -1.55; N -1.54 2.50 -0.82; H 2.80 0.11 1.27; Si -2.40 -1.05 1.99; N -2.84 -0.81 -1.45; N -1.76 -2.53 1.26; N 2.67 0.99 1.78; H -0.59 -1.78 -2.82; Si 1.76 -3.13 -0.47; Si -0.14 3.29 -1.53; N 0.07 -2.01 3.04; N 0.62 1.41 3.33; Si -0.32 -3.29 1.94; H 1.05 -1.81 3.26"}}, "cell 4": {"energy_above_the_free_gas_eV": {"r²SCAN+rVV10": -0.36, "rev-vdW-DF2": -0.36, "PBE0-D3(BJ)": -0.38, "r²SCAN": -0.12}, "r²SCAN+rVV10": {"zero-point_energy_above_the_free_gas's_eV": 0.02, "gas's_wavenumbers_per_cm": [40, 40, 80, 90, 100, 2490], "gas's_bonds_Å": [1.112], "nearest_contacts_Å": "N···H 2.42, N···H 2.44, N···H 2.52, N···H 3.09, N···H 3.16, N···H 3.18", "gas's_Bader_charge": -0.02, "from_its_centre_to_the_untouched_film's_nearest_atom_Å": 2.9, "film's_largest_move_Å": "H 0.03", "film's_strain_energy_eV": 0.0, "film's_bonds_changed": "none", "gas's_atoms_from_its_centre_Å": "N -0.03 -0.49 0.25; N 0.03 0.49 -0.25", "film's_atoms_within_4_Å_of_that_centre": "H 0.49 2.75 0.76; H -0.58 -2.72 1.03; H 0.74 2.57 -1.33; H 3.16 0.13 0.03; H 2.03 -0.32 -2.47; H -0.75 2.46 2.24; H -2.71 -2.09 -0.40; N -3.03 -1.93 0.55; N 0.83 -2.98 -1.96; N 2.66 1.71 2.03; H -2.55 -0.45 -2.79; H -2.89 0.81 2.38; N 1.01 3.59 1.00; H 0.88 -3.65 -1.19; N -0.97 -3.49 1.57; H -1.30 -1.94 -3.23; N 1.11 3.46 -1.65"}}, "cell 5": {"energy_above_the_free_gas_eV": {"r²SCAN+rVV10": -0.39, "rev-vdW-DF2": -0.39, "PBE0-D3(BJ)": -0.4, "r²SCAN": -0.15}, "r²SCAN+rVV10": {"zero-point_energy_above_the_free_gas's_eV": 0.02, "gas's_wavenumbers_per_cm": ["soft", 50, 60, 90, 120, 2490], "gas's_bonds_Å": [1.112], "nearest_contacts_Å": "N···H 2.59, N···H 2.71, N···H 3.09, N···H 3.17, N···H 3.30, N···N 3.39", "gas's_Bader_charge": -0.02, "from_its_centre_to_the_untouched_film's_nearest_atom_Å": 3.15, "film's_largest_move_Å": "H 0.08", "film's_strain_energy_eV": 0.0, "film's_bonds_changed": "none", "gas's_atoms_from_its_centre_Å": "N 0.19 0.52 0.08; N -0.19 -0.52 -0.08", "film's_atoms_within_4_Å_of_that_centre": "H -1.13 -2.87 -0.60; H -2.72 0.80 -1.46; H 0.92 3.04 -0.58; H 0.80 -3.05 1.38; N -2.73 -0.37 2.15; H -1.03 1.00 -3.30; H 1.83 1.85 -2.63; N 2.38 -1.13 -2.62; N 2.69 1.60 -2.12; H 1.86 2.81 1.76; H 1.72 -0.97 -3.38; N 1.21 -3.56 -1.30"}}}, "notes_on_the_results": {"doubts": ["The gas broke up or bonded to the film in 55 of the learned potential's 1064 relaxations to a site. Those runs are left out. Many starts force it into tight places, so that share isn't a likelihood. Such a reaction could hold it more tightly, or carry it through in another form."]}, "run_times": ["r²SCAN+rVV10 relaxation and vibrations of the free gas, in VASP (2 atoms): 443 s on 16 vCPUs (Intel Xeon).", "single points in r²SCAN+rVV10, then rev-vdW-DF2, then r²SCAN, then PBE0-D3(BJ), in VASP, 16 runs (2 to 134 atoms): 156 to 2,034 s each on 16 vCPUs (AMD EPYC, Intel Xeon).", "r²SCAN+rVV10 relaxation of the film alone, in VASP, 8 runs (132 atoms): 137 to 969 s each on 16 vCPUs (AMD EPYC, Intel Xeon).", "the search for sites and paths with the learned potential PET-MAD-S 1.6, 5 runs (134 atoms): 3,855 to 5,281 s each on 16 vCPUs (AMD EPYC).", "r²SCAN+rVV10 relaxation of the gas at a site, in VASP, 11 runs (134 atoms): 172 to 656 s each on 16 vCPUs (AMD EPYC).", "r²SCAN+rVV10 search for the saddle at a top, in VASP, 10 runs (134 atoms): 470 to 1,727 s each on 16 vCPUs (AMD EPYC, Intel Xeon).", "r²SCAN+rVV10 relaxations from both sides of the highest top, in VASP, 6 runs (134 atoms): 631 to 4,118 s each on 16 vCPUs (AMD EPYC, Intel Xeon).", "single points in r²SCAN+rVV10, in VASP, 10 runs (132 atoms): 204 to 1,054 s each on 16 vCPUs (AMD EPYC, Intel Xeon).", "r²SCAN+rVV10 vibrations of the gas in the held film, in VASP, 10 runs (134 atoms): 645 to 1,026 s each on 16 vCPUs (AMD EPYC, Intel Xeon)."]}